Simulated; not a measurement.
{"formula": "La3SbN2", "space_group": "Pmmn", "property": "dielectric response", "method": {"name": "r²SCAN perturbation theory, at 0 K", "program": "dft", "known_error": "In our tests against measurements, in r²SCAN, electronic permittivities were typically 5% off (81 crystals)."}, "notes": ["The values leave out spin–orbit coupling."], "caution": "Some of these results are doubtful; see the notes after them.", "structure": {"origin_choice": 2, "cell": {"a": 4.385, "b": 12.608, "c": 5.341}, "sites": [["La", "2a", 0.25, 0.25, 0.2226], ["La", "4e", 0.25, 0.0258, 0.7498], ["Sb", "2b", 0.25, 0.75, 0.3077], ["N", "4e", 0.25, 0.0588, 0.1826]], "relaxed_in": "r²SCAN", "starting_structure": "a calculated one from the Alexandria database"}, "values": {"static_permittivity": null, "electronic_permittivity": null, "ionic_permittivity": null, "refractive_index": null, "principal_refractive_indices": null, "birefringence": null, "reflectance_below_the_gap": null, "electronic_polarisability_Å3_per_formula_unit": null, "static_permittivity_tensor": null, "electronic_permittivity_tensor": null, "born_charges_e": null, "infrared_active_frequencies_cm-1": null, "permittivity_that_each_adds": null, "other_optical_frequencies_cm-1": null, "highest_polar_longitudinal_frequency_cm-1": null}, "ground_state": {"method": "r²SCAN", "program": "dft", "energy_above_hull_meV_per_atom": 13, "magnetic_order": "none"}, "notes_on_the_results": {"notes": ["The k-mesh may be coarse for the vibrations. It wasn't refined further, since a small error in their forces would change the static permittivity by under 4%.", "The numbers that follow are only as calculated, and are too unsure to count as results. In r²SCAN the least direct gap is only 0.14 eV, under our limit of 0.3 eV, below which the response to a field may not be converged.", "Electronic permittivity ε∞, with the ions held: 17.00 along a, 9.29 along b and 11.69 along c, with a mean of 12.66. Well below the gap and above the vibrations, the mean gives a refractive index of 3.558, and the birefringence is 1.076. The least direct gap is only 0.14 eV in r²SCAN, whose gaps are usually too narrow, so the electronic permittivity and the figures that grow with it may be too large. In our tests r²SCAN's ε∞ was 7% above measurement in GaAs, but 29% in Cu₂O, whose band edge has d states.", "Born charges in e, as means over directions: La1 +4.39, La2 +4.20 (principal values +3.59, +4.18 and +4.82), Sb −3.84 (principal values −5.12, −3.88 and −2.50), N −4.48.", "Static permittivity, with the ions free and the cell held: 48.4 along a, 28.5 along b and 32.5 along c, with a mean of 36.5. Of the 23.8 that the ions add to the mean permittivity, 5.37 comes from the vibration at 90 cm⁻¹ (kinetic energy 61% Sb and 39% La), 4.10 from that at 285 cm⁻¹ (94% N) and 2.95 from that at 336 cm⁻¹ (93% N). The lowest vibration that adds 0.1 or more is at 59 cm⁻¹ (94% La), and adds 0.33. The polar vibrations' mean frequency, weighted by what each adds and taken over inverse squares, is 115 cm⁻¹.", "Optical vibrations at Γ, without the longitudinal shift, run from 48 to 515 cm⁻¹, and number 33. The lowest optical vibration's kinetic energy is 95% La, and the highest one's 97% N. With the field that a long polar wave brings, the highest frequency in any direction is 515 cm⁻¹.", "The remaining notes are on the crystal's structure and ground state.", "In r²SCAN, a gap as narrow as this crystal's is often half the real one, or less."]}, "run_times": {"this_property": ["r²SCAN DFPT Γ-point phonons, permittivity and Born charges with their ground state (12 atoms, 120 k-points, 648-point k-mesh for the density and further k-points of its own for the field's response): 2.9 min on 16 vCPUs (AMD EPYC)."]}}